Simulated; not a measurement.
{"formula": "Cs2PdBi2", "space_group": "Cmcm", "property": "surface energy and band edges", "of": {"face": "(0 1 0)", "termination": "Cs, with Cs at 1.29 Å and 2 Bi at 1.40 Å beneath it as cut"}, "method": {"name": "r²SCAN+rVV10 on a slab, with HSE06 for the band edges that are marked so", "program": "dft", "known_error": "In our tests on ten faces, ionisation energies were on average 0.4 eV off in HSE06 and 0.8 in r²SCAN, and up to 1.1 and 1.7 too low (MgO), and seven faces' affinities 0.3 and 0.4 eV off on average, and up to 0.9 and 1.2; the surface energy is untested."}, "notes": ["The band edges are the crystal's own, and leave out the face's states in the gap.", "The slab is bare and stoichiometric. A learned potential (PET-OMat) chose its cut and starting positions, from which r²SCAN+rVV10 relaxed it, with its middle held. A reconstruction may have been missed."], "caution": "The crystal's structure or ground state is in some doubt; see the notes after the results.", "values": {"surface_energy_J_per_m2": 0.24, "ionisation_energy_eV": 2.55, "electron_affinity_eV": 1.76, "ionisation_energy_hse06_eV": 2.66, "electron_affinity_hse06_eV": 1.64, "gap_at_face_eV": 0.68, "filled_surface_states_above_valence_top_eV": 0.12, "tensile_surface_stress_averaged_over_directions_N_per_m": 0.3, "outer_atoms_move_out_from_slab_middle_A": {"Cs": 0.05}}, "structure": {"cell": {"a": 7.584, "b": 15.172, "c": 6.929}, "sites": [["Cs", "4c", 0, 0.1933, 0.25], ["Cs", "4c", 0, 0.6081, 0.25], ["Pd", "4a", 0, 0, 0], ["Bi", "8g", 0.195, 0.8986, 0.25]], "relaxed_in": "r²SCAN+rVV10", "starting_structure": "a calculated one from the Materials Project", "slab": {"atoms": 30, "thickness_A": 22.8, "surface_cell": {"a": 6.93, "b": 7.58, "gamma": 90.0}}}, "ground_state": {"method": "r²SCAN+rVV10", "program": "dft", "energy_above_hull_meV_per_atom": 0, "magnetic_order": "none"}, "notes_on_the_results": {"notes": ["The cut breaks 7.6 Cs–Bi (3.88 Å) bonds per nm², besides 7.6 Cs–Bi (4.65 Å) and 7.6 Cs–Cs (4.59 Å) contacts, for the two new faces together.", "The values leave out spin–orbit coupling, which takes the crystal's gap from 0.80 to 0.71 eV, and can move both band edges.", "The remaining notes are on the crystal's structure and ground state.", "Spin–orbit coupling narrows the gap in r²SCAN+rVV10 little, if at all. In our tests on such compounds of Pb, Bi or Po, that gap was typically 20 to 30% narrower than HSE06's, which may itself be too wide."]}, "run_times": {"this_property": ["The learned potential PET-OMat, first guess at the structure, which DFT may not use (10 atoms): 12 s on 4 vCPUs (AMD EPYC).", "The learned potential PET-OMat, screening and relaxations of candidate slabs, 3 runs (at most 128 atoms): from 48 s (1 face) to 6.7 min (13 faces) on 16 vCPUs, summing to 8.4 min.", "r²SCAN+rVV10 relaxation in a fixed cell, 2 runs (20 atoms, 12 k-points, cell with vacuum): 39 s (4 steps) and 92 s (5 steps) on 4 vCPUs.", "r²SCAN+rVV10 relaxation in a fixed cell, 4 runs (cell with vacuum): from 27 s (30 atoms, 12 k-points, 5 steps) to 1.8 min (50 atoms, 8 k-points, 5 steps) on 16 vCPUs, summing to 4.0 min.", "r²SCAN+rVV10 single point, 8 runs: from 14 s (10 atoms, 100 k-points) to 56 s (20 atoms, 20 k-points, cell with vacuum) on 4 vCPUs, summing to 4.5 min.", "r²SCAN+rVV10 single point, 4 runs (cell with vacuum): from 18 s (30 atoms, 20 k-points) to 53 s (50 atoms, 15 k-points) on 16 vCPUs (AMD EPYC), summing to 2.0 min.", "r²SCAN+rVV10 single point with band energies, 3 runs (cell with vacuum): from 36 s (30 atoms, 20 k-points, bands at 16 k-points) to 66 s (50 atoms, 15 k-points, bands at 14 k-points) on 16 vCPUs (AMD EPYC), summing to 2.7 min.", "r²SCAN+rVV10 single point with band energies (10 atoms, 48 k-points, bands at 1 k-point): 41 s on 4 vCPUs (AMD EPYC 7571).", "HSE06 single point with band energies (10 atoms, 48 k-points, bands at 5 k-points): 31 s on 32 vCPUs (AMD EPYC).", "HSE06 single point, 3 runs (cell with vacuum): from 32 s (20 atoms, 9 k-points) to 2.4 min (30 atoms, 6 k-points) on 16 vCPUs (AMD EPYC), summing to 4.1 min.", "Together these used 6.4 vCPU-hours.", "These runs were for 3 cuts of its faces together."]}}